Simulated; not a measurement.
{"formula": "Ba3Yb2O5Cl2", "space_group": "I4/mmm", "property": "phonon spectrum", "method": {"name": "harmonic phonons by finite displacements in r²SCAN", "program": "The DFT code for the forces and phonopy 4.13 for the interpolation, with our own scripts for the force constants and sums", "known_error": "Our tests against measurement had no spectrum whose electrons changed their state."}, "notes": ["Wavevectors q are in the reciprocal axes of the conventional cell.", "The values leave out spin–orbit coupling.", "The remaining notes are on the crystal's structure and ground state.", "r²SCAN binds trivalent Yb too weakly, by about 0.6 eV for each Yb atom beyond its usual error, and divalent YbCl₂ by 0.4, in our tests against measurement. It also puts Yb's filled 4f levels too high, which narrows the gap of a compound of divalent Yb or closes it.", "Beside the open 4f shell of trivalent Ce, Eu or Yb, the gap in r²SCAN usually opens at the 4f levels, and was 4 to 8 times too narrow in our tests on five oxides.", "With spin–orbit coupling a gap in r²SCAN is usually too narrow, so it needn't be nearer the real one than the gap without.", "r²SCAN can choose the wrong magnetic order, or give one to a crystal that really has none."], "caution": "Some of these results are doubtful; see the notes after them.", "structure": {"cell": {"a": 4.361, "c": 24.844}, "sites": [["Ba", "2a", 0, 0, 0], ["Ba", "4e", 0, 0, 0.1611], ["Yb", "4e", 0, 0, 0.4158], ["O", "2b", 0, 0, 0.5], ["O", "8g", 0, 0.5, 0.0949], ["Cl", "4e", 0, 0, 0.2954]], "relaxed_in": "r²SCAN", "starting_structure": "a calculated one from the Open Quantum Materials Database"}, "values": {"has_imaginary_modes": null, "highest_frequency_cm-1": null, "mean_frequency_cm-1": null, "zero_point_energy_meV_per_atom": null, "vibrational_entropy_J_per_K_mol_atoms": null, "isochoric_heat_capacity_J_per_K_mol_atoms": null}, "ground_state": {"method": "r²SCAN", "program": "dft", "energy_above_hull_meV_per_atom": 0, "magnetic_order": "antiferromagnetic", "kind_of_order_is_decided_in_this_method": false}, "notes_on_the_results": {"notes": ["The spectrum isn't settled, since shifts of the atoms by about 0.003 Å changed the energy or the moments by more than harmonic forces allow.", "So the following numbers, which the forces give all the same, don't count as values. They may be far off, and show neither that the crystal is stable nor that it would distort. They were found by frozen waves at 5 distinct wavevectors, interpolated by phonopy from a superlattice that is at least 8 Å across. Its magnetic state has less symmetry than its space group, as has any distortion that comes with it, which can split modes, and where it makes two kinds of one named point, the softer is listed. The lowest mode is 369i cm⁻¹ at q = (1/2, 1/2, 0).", "At Γ the optical modes are at 5i, 13, 47, 47, 80, 96, 101, 102, 114, 115, 116, 137, 141, 150, 153, 161, 162, 171, 174, 174, 183, 186, 227, 228, 232, 234, 303, 379, 463, 464, 465, 466 and 684 cm⁻¹. That is without the field of a longitudinal wave, with which the highest is 715 cm⁻¹. The whole spectrum's top is 717 cm⁻¹.", "On the zone's boundary, where a wave doubles the cell, the lowest mode at each point is 369i cm⁻¹ at q = (1/2, 1/2, 0), 171i cm⁻¹ at q = (1/2, 0, 1/2) and 4i cm⁻¹ at q = (0, 0, 1).", "With every imaginary mode, which is 7.3% of all, taken as a real one of the same size, the sums over the zone give a mean frequency of 208 cm⁻¹, a zero-point energy of 38.7 meV per atom, and at 298 K an entropy of 33.4 and a heat capacity of 22.3 J/(K·mol of atoms). The lowest gap in the spectrum runs from 651 to 679 cm⁻¹.", "The remaining notes are on the crystal's structure and ground state.", "The magnetic order is undecided, since the lowest states are too close to rank with confidence.", "The gap depends on the order: in r²SCAN and on the same k-points, another state, with a net moment of 2.0 μB per formula unit, has a gap that is 0.27 eV narrower.", "In its magnetic order, a distortion strains the crystal by up to 0.2%, which is averaged out in the structure that is given."]}, "run_times": {"this_property": ["r²SCAN single point, 30 runs (spin-polarised): from 12 min (24 atoms, 160 k-points) to 2.1 h (48 atoms, 80 k-points) on 16 vCPUs, summing to 19 h.", "r²SCAN single point, 24 runs (spin-polarised): from 8.3 min (24 atoms, 160 k-points) to 3.9 h (48 atoms, 80 k-points) on 32 vCPUs, summing to 29 h.", "r²SCAN single point, with its SCF unconverged, 46 runs (spin-polarised): from 16 min (24 atoms, 160 k-points) to 2.5 h (48 atoms, 80 k-points) on 16 vCPUs, summing to 58 h.", "PBEsol+U single point, 4 runs (24 atoms, spin-polarised): from 32 s (15 k-points, light settings) to 2.3 min (20 k-points) on 4 vCPUs (AMD EPYC), summing to 4.7 min.", "PBEsol+U single point (24 atoms, 100 k-points, spin-polarised): 55 s on 16 vCPUs (AMD EPYC).", "PBEsol+U search for the lowest filling of the orbitals, 2 runs (24 atoms, 9 k-points, spin-polarised, light settings): 25 s to 2.5 min each on 4 vCPUs (AMD EPYC).", "PBEsol+U relaxation (24 atoms, 20 k-points, spin-polarised, 6 steps): 93 s on 16 vCPUs (AMD EPYC).", "PBEsol+U single point with band energies, 2 runs (24 atoms, 100 k-points, spin-polarised): 59 s (bands at 17 k-points) and 79 s (bands at 48 k-points) on 16 vCPUs (AMD EPYC).", "PBEsol+U DFPT permittivity and Born charges with their ground state (24 atoms, 48 k-points, 192-point k-mesh for the field's response in a reduced basis, spin-polarised): 14 min on 16 vCPUs (AMD EPYC).", "phonopy, phonon spectrum and thermal properties from given force constants (12 atoms): 4 s on 4 vCPUs (AMD EPYC).", "Together these used 2155 vCPU-hours."]}}